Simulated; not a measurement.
{"formula": "CaS", "space_group": "Fm-3m", "property": "core-level shift in X-ray photoemission", "of": {"line": "S 2p", "reference": "2H-TaS₂, in space group 194"}, "method": {"name": "r²SCAN without spin–orbit coupling, with a core electron taken out of one atom in a supercell of 32 atoms, and the valence electrons relaxed (ΔSCF). Our own script subtracts the reference crystal's result", "program": "VASP 6.6.1, with our DFT code and pydefect 0.10.1 for a charged supercell's images", "known_error": "In our tests on 31 lines of mostly covalent crystals with a gap and no oxygen or halogen, it missed the measured shifts by 0.3 eV on average, usually too high, and by about 0.9 in diamond, AlN and ZnS, while in ionic oxides most shifts were about 1 eV too high."}, "notes": ["The hole leaves the supercell charged. The screening part includes a correction of +0.50 eV for its periodic images, with the electrons' permittivity of 4.6 that our DFT code gives in r²SCAN.", "Counted from the valence band's top, as the known error's measurements of such crystals are too, a shift tells as much of that top as of the atom's charge. Counted from the Fermi level, as most spectra are, the line would lie higher by up to that top's real distance from the conduction band. The top is r²SCAN's, whose error differs between kinds of state, so a small shift between two crystals with unlike tops may be the functional's.", "A positive shift is a higher binding energy than the reference's. The initial-state part is from the level's depth in the ground state, and the screening part is positive where the hole is screened less well than in the reference. Satellites, vibrations and surfaces are left out.", "The level's depth is from the crystal's own cell, and the screening part from two runs of the supercell with the same settings, with the hole and without. There the hole's atom is a species of its own, and the others may have softer PAW files.", "The reference was calculated at its measured structure.", "The remaining notes are on the crystal's structure and ground state.", "The gap in r²SCAN is typically 20 to 30% too narrow, by our tests."], "structure": {"cell": {"a": 5.696}, "sites": [["Ca", "4a", 0, 0, 0], ["S", "4b", 0.5, 0.5, 0.5]], "relaxed_in": "r²SCAN", "starting_structure": "a measured one from the Crystallography Open Database"}, "values": {"binding_energy_from_the_valence_band_top_eV": 159.94, "binding_energy_shift_eV": -0.87, "initial_state_part_eV": -1.9, "screening_part_eV": 1.03, "counted_from": "the valence band's top", "reference_counted_from": "the Fermi level"}, "ground_state": {"method": "r²SCAN", "program": "our DFT code", "energy_above_hull_meV_per_atom": 0, "magnetic_order": "none"}, "run_times": {"this_property": ["Our DFT code, r²SCAN DFPT permittivity and Born charges with their ground state (2 atoms, 7×7×7 k-mesh, 7×7×7 k-mesh for the density and further k-points of its own for the field's response): 7 s on 4 vCPUs (Intel Xeon).", "pydefect, image-charge correction: 1 s on 4 vCPUs (Intel Xeon).", "Its runs, timed or not, include those on its reference."]}}